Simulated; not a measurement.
{"formula": "Ba2Ir3O9", "space_group": "I23", "property": "dilute substitutional solute", "of": {"solute": "Si"}, "method": {"name": "r²SCAN supercell, relaxed in a fixed cell and corrected for its strain", "program": "dft", "known_error": "In pure non-magnetic metals, plain r²SCAN missed 22 measured heats of solution by 0.13 eV on average and up to 0.5, 32 changes of volume by 0.6 Å³ and up to 3.8, with transition metals' the worst, and 18 bindings with a vacancy by 0.07 eV and up to 0.2, and all three heats at saturation were 0.3 to 0.7 eV too high; no compound was checked; no magnet was checked in this functional."}, "notes": ["An element's sites are numbered in the order in which the structure lists them.", "The values leave out spin–orbit coupling.", "The remaining notes are on the crystal's structure and ground state.", "Without a U, r²SCAN can turn an insulating oxide or halide with moments into a metal.", "The magnetic orders were compared without spin–orbit coupling, which is strong on Ir, and can change which is lowest.", "r²SCAN can give a metal moments that are too large, or that the real one lacks, and can choose the wrong order."], "caution": "Some of these results are doubtful; see the notes after them.", "structure": {"cell": {"a": 9.455}, "sites": [["Ba", "8c", 0.1893, 0.1893, 0.1893], ["Ir", "12e", 0.3435, 0.5, 0], ["O", "12d", 0.3594, 0, 0], ["O", "24f", 0.0154, 0.3433, 0.7053]], "relaxed_in": "r²SCAN", "starting_structure": "a calculated one from the Materials Project"}, "values": {"heat_of_solution_from_its_element_eV": null, "heat_of_solution_at_saturation_eV": null, "change_of_volume_Å3_per_solute_atom": null}, "ground_state": {"method": "r²SCAN", "program": "dft", "energy_above_hull_meV_per_atom": 0, "magnetic_order": "antiferromagnetic"}, "notes_on_the_results": {"notes": ["Those differ slightly, which adds to the error of any difference between the runs, and can by itself fail a check.", "One atom of Si took the place of one of Ir or Ba or O in an antiferromagnetic supercell of 56 atoms that repeats every 8.2 Å, and the atoms were relaxed in the fixed cell. Each of 16 unlike sites was calculated.", "With the Si on Ir, a check fails. It changes the moments of atoms over 5.1 Å away by up to 0.6 μB, so the supercell has left the crystal's magnetic state. So the numbers below are only as calculated, and none counts as a value.", "Its heat of solution on Ir is −5.75 eV, counted from Si (space group Fd-3m), so dissolving it gives off heat. That is for the growth of the host that favours the solute most, with a chemical potential, counted from the element at 0 K, of −0.70 eV for Ir, in equilibrium with O₂ gas at 1000 K and 1 bar and solid Ba₂IrO₅ from Alexandria. The heat would be −5.74 eV on Ir, −5.74 eV on Ir, −5.73 eV on Ir, −0.01 eV on Ba, 0.01 eV on Ba, 0.73 eV on O2, 0.78 eV on O2, 0.81 eV on O2, 0.86 eV on O2, 0.92 eV on O2, 1.18 eV on O2, 2.47 eV on O1, 2.55 eV on O1, 2.55 eV on O1 and 2.59 eV on O1, in the growth that favours each. So those differences needn't be site preferences. The Si prefers the site of Ir to that of Ba by 5.81 eV where the host is grown poorest in Ir, the site of Ir to that of Ba by 5.69 eV where it is poorest in Ba, and the site of Ir to that of Ba by 5.63 eV where it is poorest in O. At saturation the heat on Ir is 2.26 eV, with chemical potentials, counted from the elements at 0 K, of −7.96 eV for Si and −0.65 eV for Ir, in equilibrium with O₂ gas at 1000 K and 1 bar, solid IrO₂ from the Materials Project and solid Ba₂SiO₄ from the Materials Project. The higher the heat at saturation, the less dissolves.", "With the Si on Ir, relaxing moves the nearest atoms: 6 O by 0.15 Å inwards on average. The Si stays on the site, and as nearest neighbours has 6 O at 1.80 to 1.83 Å. By the cell's stress and the host's bulk modulus, each atom of Si would shrink the crystal by 7.4 Å³, or 49% of a mean atom's volume. For the fixed cell's strain, 0.02 eV has been taken off its energy there. The Si itself has next to no moment. The cell has a net moment of 1.67 μB.", "On Ir the Si would change the volume by −7.4 Å³, and has 6 O at 1.80 to 1.84 Å. On Ir it would change the volume by −7.3 Å³, and has 6 O at 1.81 to 1.83 Å. On Ba it would change the volume by −3.3 Å³, ends 1.12 Å off the site, and has 3 O at 1.70 Å.", "With the Si on O2, a check fails. It changes the moments of atoms over 5.0 Å away by up to 0.5 μB, so the supercell has left the crystal's magnetic state. With the Si on O2, a check fails. It changes the moments of atoms over 5.0 Å away by up to 0.7 μB, so the supercell has left the crystal's magnetic state. With the Si on O2, a check fails. It changes the moments of atoms over 5.0 Å away by up to 0.4 μB, so the supercell has left the crystal's magnetic state. That bears only on a much dearer site's figure.", "No site between the atoms was calculated. Each cell was relaxed again after the Si had been pushed 0.3 Å off its place, so that no symmetry could hold it. That lowered the cell's energy by 0.02 eV for the lone Si on Ba, and the results above are for that form. A lower form may still have been missed. Zero-point motion and the entropy of vibrations are left out.", "The remaining notes are on the crystal's structure and ground state.", "In its magnetic order, a distortion shifts atoms by up to 0.02 Å, which is averaged out in the structure that is given.", "Spin–orbit coupling takes the ground state's density of states at the Fermi level from 0.33 to 0.49 per eV per atom.", "Spin–orbit coupling takes the ground state's largest spin moment from 0.42 to 0.13 μB."]}, "run_times": {"this_property": ["Choice of a supercell: 1 s on 16 vCPUs (AMD EPYC).", "r²SCAN single point, 20 runs (56 atoms, 180 k-points, spin-polarised): 3.0 to 13 min each on 16 vCPUs (AMD EPYC), summing to 2.8 h.", "r²SCAN relaxation in a fixed cell (56 atoms, 18 k-points, spin-polarised, 16 steps): 68 min on 16 vCPUs (AMD EPYC).", "r²SCAN relaxation in a fixed cell (56 atoms, 18 k-points, spin-polarised, 53 steps): 6.3 h on 32 vCPUs (Intel Xeon).", "r²SCAN relaxation in a fixed cell, 47 runs (56 atoms, 18 k-points, spin-polarised): from 71 s (7 steps) to 9.5 min (13 steps) on 16 vCPUs (AMD EPYC), summing to 2.3 h.", "r²SCAN relaxation in a fixed cell, with its SCF unconverged (56 atoms, 18 k-points, spin-polarised, 33 steps): 79 min on 16 vCPUs (AMD EPYC).", "Together these used 324 vCPU-hours.", "Its runs, timed or not, include those on the perfect crystal, but not any shared ones behind its elements' energies and its competing phases."]}}